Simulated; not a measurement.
{"formula": "KV3Si2O9", "space_group": "P6_3/mmc", "property": "relaxed structure and formation energy", "method": {"name": "r²SCAN+U (U = 1 eV on V)", "program": "dft", "known_error": "On oxides and halides with a U in our tests, it missed measured formation enthalpies by 0.03 eV per atom and volumes by 1% on average. Its competing phases and elements may have used any of our builds. Put on one zero, their energies agreed within 0.13 meV per atom in nine of ten, but about one magnetic run in fifty ended in another state."}, "notes": ["A learned potential took the relaxation's first steps, and DFT finished it. No distortion of lower symmetry was looked for, except any that an order of spins or orbitals brings, so the crystal may be unstable against one.", "The hull is built from a list of measured and predicted phases of these elements, in the same method. Most of those were relaxed by a learned potential and then loosely by DFT, which in a few left the potential's cell as it was.", "The energies of the metals with a U, and of O₂, F₂ and Cl₂, each have a shift that is fitted to measured formation enthalpies.", "A label such as O1 counts that element's sites, in the structure's order.", "The formation energy is relative to bcc K, V's fitted energy, diamond Si and O₂'s fitted energy.", "Our list of phases has no other structure of this formula, so none was compared.", "Its gap is called direct or indirect in the zone of the magnetic cell, which is twice as large as the crystal's primitive cell and folds its bands.", "In our tests on oxides, the gap in r²SCAN with a U missed measured ones by 0.5 eV on average, and was about as often too wide as too narrow.", "r²SCAN+U can choose the wrong magnetic order, or give one to a crystal that really has none."], "caution": "Some of these results are doubtful; see the notes after them.", "structure": {"cell": {"a": 5.774, "c": 13.163}, "sites": [["K", "2c", "1/3", "2/3", 0.25], ["V", "6g", 0.5, 0, 0], ["Si", "4e", 0, 0, 0.1263], ["O", "2b", 0, 0, 0.25], ["O", "4f", "1/3", "2/3", 0.572], ["O", "12k", 0.1566, 0.3132, 0.0886]], "relaxed_in": "r²SCAN+U (U = 1 eV on V)", "before_relaxation": {"source": "a guess, made by putting other elements into another crystal's structure, and relaxing or resizing it with learned potentials", "space_group": "P6_3/mmc", "cell": {"a": 5.749, "c": 13.14}, "sites": [["K", "2c", "1/3", "2/3", 0.25], ["V", "6g", 0.5, 0, 0], ["Si", "4e", 0, 0, 0.1267], ["O", "2b", 0, 0, 0.25], ["O", "4f", "1/3", "2/3", 0.5744], ["O", "12k", 0.1571, 0.3142, 0.0892]]}}, "values": {"formation_energy_eV_per_atom": -2.751, "energy_above_hull_meV_per_atom": 0, "band_gap_eV": 1.36, "gap_is_direct": false, "least_direct_gap_eV": 1.39, "density_g_per_cm3": 3.43, "volume_Å3_per_atom": 12.67, "magnetic_order": "antiferromagnetic", "kind_of_order_is_decided_in_this_method": true, "net_moment_μB_per_formula_unit": 0.0, "dimensions_of_bonding": 3, "is_polar": false, "nearest_neighbours_Å": {"Si–O": 1.63, "V–O": 1.92, "K–O": 2.76}, "neighbours": {"K": "9 O (6 at 2.76 and 3 at 3.33 Å)", "V": "6 O (2 at 1.92 and 4 at 2.08 Å) [VO₆ octahedron, angles 85 to 95°]", "Si": "4 O (1 at 1.63 and 3 at 1.64 Å) [SiO₄ tetrahedron]", "O1": "2 Si at 1.63 Å (180° apart) and 3 K at 3.33 Å", "O2": "3 V at 1.92 Å", "O3": "1 Si at 1.64 Å, 2 V at 2.08 Å and 1 K at 2.76 Å"}, "shortest_distances_of_other_pairs_Å": {"V–V": 2.89, "Si–Si": 3.26, "V–Si": 3.33, "K–V": 3.69, "K–Si": 3.71}, "lowest_mixture_of_other_formulas": [{"formula": "V2O3", "space_group": "C2/c", "share_of_atoms": 0.5, "formation_energy_eV_per_atom": -2.517, "structure_is_from": "the Materials Project"}, {"formula": "K2Si4O9", "space_group": "P6_3/m", "share_of_atoms": 0.5, "formation_energy_eV_per_atom": -2.951, "structure_is_from": "the Materials Project"}], "energy_above_that_mixture_meV_per_atom": -17}, "notes_on_the_results": {"notes": ["Through its 6 O, V shares edges with 4 V, and corners with 4 Si. Through its 4 O, Si shares corners with 6 V and 1 Si (Si–O–Si 180°). That count leaves out K.", "The relaxed crystal is itself among the listed phases, one built by analogy with a form of KGe₂V₃O₉.", "In its magnetic order, a distortion shifts atoms by up to 0.02 Å, which is averaged out in the structure that is given.", "Occupations of the d shells' natural orbitals, out of 1 for each spin, with U = 1 eV on V: V, majority 0.99, 0.95, 0.28, 0.20, 0.18 and minority 0.24, 0.18, 0.12, 0.09, 0.06.", "The electrons with a U may settle in several states, and this is the lowest that a search found in this cell."]}, "run_times": {"relaxation_and_ground_state": ["The learned potential PET-OMat, first guess at the structure, which DFT may not use (30 atoms): 10 s on 4 vCPUs (AMD EPYC).", "r²SCAN+U single point, 6 runs (30 atoms, 32 k-points): from 12 s (light settings) to 38 s (spin-polarised, light settings) on 4 vCPUs (Intel Xeon), summing to 2.3 min.", "r²SCAN+U single point, 14 runs (spin-polarised): from 12 s (30 atoms, 32 k-points, light settings) to 90 s (60 atoms, 72 k-points) on 16 vCPUs (Intel Xeon), summing to 5.8 min.", "r²SCAN+U search for the lowest filling of the orbitals, 2 runs (spin-polarised, light settings): 49 s (60 atoms, 4 k-points) and 2.1 min (30 atoms, 18 k-points) on 4 vCPUs (Intel Xeon).", "r²SCAN+U relaxation, 5 runs (spin-polarised): from 23 s (30 atoms, 32 k-points, 6 steps) to 70 s (60 atoms, 16 k-points, 5 steps) on 16 vCPUs (Intel Xeon), summing to 3.7 min.", "r²SCAN+U single point with band energies, 2 runs (60 atoms, 72 k-points, spin-polarised): 79 s (bands at 12 k-points) and 1.9 min (bands at 25 k-points) on 16 vCPUs (Intel Xeon).", "Together these used 3.7 vCPU-hours."]}}